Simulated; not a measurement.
{"formula": "RbAu(SO4)2", "space_group": "P-1", "property": "elastic stiffness", "method": {"name": "r²SCAN, from the stresses under strains of about 1% with the atoms relaxed, at 0 K", "program": "dft", "known_error": "In our tests of r²SCAN on semiconductors and insulators without moments, the bulk modulus was typically 6% from the measured one (167 crystals), and the shear modulus 4%, mostly too high (57)."}, "notes": ["The constants are the independent ones, in Voigt's notation, with x along a and y in the plane of a and b.", "The first three moduli are a polycrystal's, as Hill's means of Reuss's and Voigt's bounds, and they give the sound speeds and the Debye temperature. The hydrostatic bulk modulus is a single crystal's, in the limit of zero pressure. The minimum conductivity is Cahill's estimate of what vibrations alone would carry in the same solid fully disordered, at high temperature, and isn't the crystal's.", "An elastically stable crystal can still have unstable vibrations.", "The values leave out spin–orbit coupling.", "The remaining notes are on the crystal's structure and ground state.", "In our tests on compounds of Rh, Ir, Pd, Pt or Au with oxygen or a halogen, the gap in r²SCAN was typically 30 to 50% narrower than HSE06's, which may itself be too wide."], "structure": {"cell": {"a": 4.221, "b": 5.041, "c": 8.89, "alpha": 78.09, "beta": 89.04, "gamma": 74.19}, "sites": [["Rb", "1a", 0, 0, 0], ["Au", "1g", 0, 0.5, 0.5], ["S", "2i", 0.456, 0.614, 0.7363], ["O", "2i", 0.2162, 0.7369, 0.5951], ["O", "2i", 0.2474, 0.6015, 0.313], ["O", "2i", 0.3226, 0.4498, 0.8604], ["O", "2i", 0.4558, 0.1469, 0.2309]], "relaxed_in": "r²SCAN", "starting_structure": "a measured one from the Crystallography Open Database"}, "values": {"bulk_modulus_GPa": 22.7, "shear_modulus_GPa": 11.9, "young_modulus_GPa": 30.5, "poisson_ratio": 0.28, "elastically_stable": true, "elastic_constants_GPa": {"C11": 57.2, "C12": 10.4, "C13": 19.0, "C22": 28.6, "C23": 14.9, "C33": 48.5, "C44": 11.6, "C55": 17.2, "C66": 8.8, "C14": -0.1, "C15": -3.4, "C16": 1.0, "C24": 3.4, "C25": -0.1, "C26": 2.2, "C34": 8.3, "C35": 1.4, "C36": -4.0, "C45": -2.7, "C46": -3.1, "C56": 1.2}, "density_g_per_cm3": 4.43, "hydrostatic_bulk_modulus_GPa": 20.6, "bulk_modulus_bounds_GPa": [20.6, 24.8], "shear_modulus_bounds_GPa": [10.4, 13.5], "universal_anisotropy_index": 1.7, "bulk_over_shear_modulus": 1.9, "young_moduli_along_x_y_z_GPa": [46.0, 21.9, 30.7], "linear_compressibilities_along_x_y_z_per_TPa": [8.66, 29.3, 10.7], "longitudinal_sound_speed_km_per_s": 2.95, "transverse_sound_speed_km_per_s": 1.64, "mean_sound_speed_km_per_s": 1.83, "debye_temperature_K": 222, "minimum_lattice_thermal_conductivity_W_per_m_K": 0.57}, "ground_state": {"method": "r²SCAN", "program": "dft", "energy_above_hull_meV_per_atom": 0, "magnetic_order": "none"}, "run_times": {"this_property": ["r²SCAN relaxation in a fixed cell for the elastic constants, 13 runs (12 atoms, 120 k-points): from 9 s (1 step) to 24 s (6 steps) on 16 vCPUs (AMD EPYC), summing to 4.0 min."]}}